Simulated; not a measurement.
{"formula": "AgMg2InSe4", "space_group": "Cm", "property": "lattice thermal conductivity", "of": {"temperature_K": 600}, "method": {"name": "the phonons' Boltzmann equation with three-phonon, four-phonon and isotope scattering, and wave-like tunnelling between branches, on forces from r²SCAN+rVV10", "program": "The DFT code, phono3py 4.13 and FourPhonon 1.3, with our own scripts for the force constants", "known_error": "In our tests near 300 K, some in PBEsol, crystals that were too anharmonic for this method or had imaginary modes came out at 0.3 to 4 times the measured value."}, "notes": ["The crystal is taken as perfectly ordered, and any mixing of its elements on one kind of site, as in a solid solution, would usually lower the conductivity, and greatly if their masses differ widely.", "An element's sites are numbered in the order in which the structure lists them.", "Wavevectors q are in the reciprocal axes of the conventional cell.", "The remaining notes are on the crystal's structure and ground state.", "r²SCAN+rVV10 puts Cu's and Ag's filled d levels too high, so such a compound's gap is typically 0.6 to 1.1 eV too narrow, and can close."], "caution": "Some of these results are doubtful; see the notes after them.", "structure": {"cell": {"a": 15.444, "b": 4.238, "c": 7.34, "beta": 117.11}, "sites": [["Ag", "2a", 0, 0, 0], ["Mg", "2a", 0.2277, 0, 0.5757], ["Mg", "2a", 0.7388, 0, 0.0929], ["In", "2a", 0.4761, 0, 0.52], ["Se", "2a", 0.1876, 0, 0.2022], ["Se", "2a", 0.413, 0, 0.7843], ["Se", "2a", 0.6687, 0, 0.6945], ["Se", "2a", 0.9296, 0, 0.2799]], "relaxed_in": "r²SCAN+rVV10", "starting_structure": "a calculated one, made by putting other elements into a structure from the Materials Project or the Crystallography Open Database and relaxing it with the learned potential PET-OMat"}, "values": {"conductivity_W_per_m_K": null}, "ground_state": {"method": "r²SCAN+rVV10", "program": "dft", "energy_above_hull_meV_per_atom": 36, "magnetic_order": "none"}, "notes_on_the_results": {"notes": ["The conductivity isn't settled, since in displacements as large as thermal motion's at 600 K the cubic forces are 34.1% of the harmonic ones, and we trust force constants of the lattice at rest only up to 30%. The fitted force constants give no imaginary phonon.", "Its phonons' widths are on average 12.0% of their frequencies, where we trust this perturbation theory only up to 8%. Without four-phonon scattering, whose calculated rates are unsure once they are so high, the mean width would be 6.3%. The solution itself came to 0.56 W/(m K), as a mean over directions. That and the figures below may be far off, and count as no values. In our tests, crystals that were too anharmonic mostly came out at 0.4 to 0.9 times their measured conductivities, but CuI at 4 times. The force constants were fitted to the forces in 178 randomly displaced supercells, with Born charges found by perturbation theory with r²SCAN.", "By direction, the solution came to 0.44 W/(m K) along a, 0.73 along b and 0.51 along c, and its principal values are 0.44, 0.53 and 0.73. The lowest lies 2° from a.", "The heat capacity is 1.53 MJ/(m³ K). In displacements as large as classical thermal motion's, the cubic forces are 34% of the harmonic ones. The strongest bonds set that figure, which says little of a loosely held atom. Over all the modes, most of which carry little heat, the phonons' widths are on average 12.0% of their frequencies, and would be 6.3% without four-phonon scattering. Four-phonon collisions make 43% of the scattering of those that carry the heat.", "Half of the heat is carried by phonons below 55 cm⁻¹, and nine tenths below 97, in a spectrum that reaches 331 and whose widest gap runs from 200 to 222. Half is carried by free paths of over 2.4 nm, in modes that hold 3.6% of the heat capacity. Half is carried by phonons that are faster than 1.5 km/s, and half by those that live longer than 1.6 ps. These medians follow whichever modes still carry the heat, so more scattering can raise them.", "By frequency, in steps of 20 cm⁻¹ from zero, the shares of the heat are 20, 18, 17, 19, 17, 2, 1 and 2%, with 4% above 160. By branch, counted from the lowest at each wavevector, the first 6 carry 5, 21, 7, 12, 5 and 6%, and the other 18 together 43%.", "These are the 8 modes with the largest shares of the heat on this mesh of 1,350 wavevectors, each with its number of equivalent wavevectors, its frequency, speed and lifetime, and their joint share: branch 4 at q = (1/5, 0, 0), ×2, 20 cm⁻¹, 4.1 km/s, 15 ps, 3.1%; branch 2 at q = (0, 1/15, 0), ×2, 9 cm⁻¹, 1.8 km/s, 59 ps, 2.8%; branch 2 at q = (1/5, 0, −1/9), ×2, 9 cm⁻¹, 1.7 km/s, 45 ps, 1.8%; branch 4 at q = (0, 0, 1/9), ×2, 21 cm⁻¹, 3.4 km/s, 10 ps, 1.6%; branch 2 at q = (0, 0, 1/9), ×2, 10 cm⁻¹, 1.8 km/s, 37 ps, 1.6%; branch 2 at q = (0, 1/15, 1/9), ×4, 13 cm⁻¹, 1.6 km/s, 24 ps, 1.4%; branch 2 at q = (1/5, 0, 0), ×2, 8 cm⁻¹, 1.6 km/s, 34 ps, 1.1%; branch 2 at q = (1/5, 1/15, −1/9), ×4, 13 cm⁻¹, 1.5 km/s, 16 ps, 0.8%. The modes nearest Γ also stand for the longer waves that the mesh misses, so their shares, and those of the lowest frequencies, depend on the mesh. The four-phonon rates are sampled at random, so the lifetime and share of a mode that is scattered mostly that way can be far off.", "It would be 71% higher without four-phonon scattering, the same with one isotope of each element, and 1% lower by relaxation times, which treat every collision as resisting the flow. Tunnelling between modes gives 33% of it, or 0.19 W/(m K), which is left out of the shares of the heat above. Our own correction for the longest sound waves, which phono3py's mesh samples poorly, gives 5% of the conductivity. In grains of 100 nm, whose walls scatter every phonon, it is 0.53 W/(m K), or 95% as much. Of the heat in those grains, tunnelling aside, half is carried below 59 cm⁻¹ and nine tenths below 102, and the lowest three branches carry 30%. With the bulk crystal's tunnelling, the conductivity within such a grain is 0.41 W/(m K) along a, 0.69 along b and 0.48 along c. Tunnelling isn't calculated again for the mean values without four-phonon scattering, with one isotope of each element and in grains, but is held at 0.19 W/(m K).", "By the fitted force constants, the lowest optical mode at Γ is 19 cm⁻¹, moving the atoms mostly along b, with 48% of its kinetic energy on Ag and 40% on Se (19% on Se2 and 11% on Se1); and the lowest mode of the waves that double the cell, at the zone-boundary point q = (1, 0, 0), is 14 cm⁻¹, moving the atoms mostly along b, with 66% of its kinetic energy on Ag and 34% on Se (32% on Se2). Under 40 cm⁻¹ the fit can be off by tens of cm⁻¹, and can hide a weak instability.", "At 600 K its phonons are strongly damped. Heat then also shifts their frequencies, which is left out, and can change the value by a third or more.", "A separate calculation of its harmonic spectrum, by frozen waves, found no imaginary mode at its own wavevectors."]}, "run_times": {"this_property": ["Drawing of randomly displaced supercells: 2 s on 4 vCPUs (Intel Xeon).", "r²SCAN+rVV10 single point, 85 runs: from 10 s (24 atoms, 2×2×2 k-mesh) to 92 s (40 atoms, 2×2×2 k-mesh) on 4 vCPUs, summing to 39 min.", "r²SCAN+rVV10 single point, 96 runs: from 7 s (32 atoms, 2×2×2 k-mesh) to 29 s (40 atoms, 12 k-points) on 16 vCPUs, summing to 22 min.", "r²SCAN+rVV10 single point (32 atoms, 16 k-points): 3 s on one H100 GPU.", "r²SCAN DFPT permittivity and Born charges with their ground state (8 atoms, 200 k-points, further k-points of its own for the field's response): 84 s on 16 vCPUs (AMD EPYC).", "phono3py and FourPhonon, phonon Boltzmann transport with three-phonon scattering and randomly sampled four-phonon processes, after a fit of force constants to given forces (8 atoms, 1,350 three-phonon q-points): 6.2 min on 16 vCPUs (AMD EPYC).", "Together these used 10 vCPU-hours and 3 s of an H100."]}}